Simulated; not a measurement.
{"formula": "C4H5AgN2", "space_group": "P2_1/c", "property": "effective masses", "method": {"name": "r²SCAN+rVV10 without spin–orbit coupling or phonons, as the bare bands' conductivity masses, averaged over each edge's carriers at 300 K", "program": "The DFT code and BoltzTraP2 26.3.1", "known_error": "We have no test on bands as narrow as its holes', whose masses depend strongly on the functional, and whose real carriers often hop as small polarons, while in our tests the electrons' masses of 12 semiconductors were 8% off HSE06's."}, "notes": ["A carrier's mass is the harmonic mean over directions.", "The distance to the next band is the least at one k-point, among the states within 0.1 eV of the edge.", "Coordinates of k are in the reciprocal axes of the conventional cell.", "The remaining notes are on the crystal's structure and ground state.", "The gap in r²SCAN+rVV10 is typically 20 to 30% too narrow, by our tests."], "caution": "Some of these results are doubtful; see the notes after them.", "values": {"electron_mass_mₑ": 2.0, "electron_masses_by_direction_mₑ": {"along a": 1.6, "normal to the ab plane": 1.9, "along b": 2.8}, "electron_density_of_states_mass_mₑ": 3.9, "effective_density_of_conduction_states_at_300_K_per_cm3": 2e+20, "conduction_bottom_at": "zone-boundary point k = (0, 0.5, 0.5)", "distance_to_the_next_conduction_band_eV": 0.0, "hole_mass_mₑ": 3.1, "hole_masses_by_direction_mₑ": {"along b": 1.7, "at 19° from the normal to the ab plane": 4.0, "at 19° from a": 7.3}, "hole_density_of_states_mass_mₑ": 3.5, "effective_density_of_valence_states_at_300_K_per_cm3": 1.6e+20, "valence_top_at": "Γ", "distance_to_the_next_valence_band_eV": 0.0}, "structure": {"cell": {"a": 7.372, "b": 5.81, "c": 12.807, "beta": 121.6}, "sites": [["Ag", "2a", 0, 0, 0], ["Ag", "2b", 0.5, 0, 0], ["C", "4e", 0.1565, 0.0655, 0.2717], ["C", "4e", 0.2646, 0.5464, 0.8818], ["C", "4e", 0.2666, 0.7368, 0.2443], ["C", "4e", 0.308, 0.5442, 0.1842], ["N", "4e", 0.1581, 0.5724, 0.685], ["N", "4e", 0.3353, 0.746, 0.3643], ["H", "4e", 0.0805, 0.2317, 0.2492], ["H", "4e", 0.1595, 0.4795, 0.1054], ["H", "4e", 0.2975, 0.4918, 0.9704], ["H", "4e", 0.3848, 0.0973, 0.7482], ["H", "4e", 0.4125, 0.598, 0.1517]], "relaxed_in": "r²SCAN+rVV10", "starting_structure": "a measured one from the Crystallography Open Database"}, "ground_state": {"method": "r²SCAN+rVV10", "program": "dft", "energy_above_hull_meV_per_atom": 194, "magnetic_order": "none"}, "notes_on_the_results": {"notes": ["Two bands meet at the conduction bottom.", "HSE06 puts the valence top at zone-boundary point k = (0.5, 0, 0), so the holes' masses may differ from these.", "The remaining notes are on the crystal's structure and ground state.", "Its volume ends 7% smaller than in the measured structure from which it began. The calculation leaves out thermal and zero-point expansion."]}, "run_times": {"this_property": ["r²SCAN+rVV10 single point with band energies, 7 runs (48 atoms, 18 k-points): from 8 s (bands at 1 k-point) to 67 s (bands at 320 k-points) on 16 vCPUs (AMD EPYC), summing to 3.7 min.", "BoltzTraP2, band interpolation and Boltzmann transport (48 atoms, 8 bands, 559 irreducible k-points): 20 s on 4 vCPUs (AMD EPYC).", "Together these used 61 vCPU-minutes."]}}